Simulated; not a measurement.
{"material": "amorphous Ga₀.₉Zr₀.₁O₁.₅₅ on 4H-SiC", "family": "amorphous insulators on GaN and silicon carbide", "design": {"channel": "4H-SiC", "host": "Ga", "guest": "Zr", "share": 0.1, "nitrogen": 0}, "what": "one periodic stack of amorphous Ga₀.₉Zr₀.₁O₁.₅₅ and 4H-SiC(0001), with two interfaces", "formula": "Ga40Zr4C120H24O80Si120", "method": "Quenched from the melt with the learned potential PET-MAD, and partly relaxed in r²SCAN with the channel's inner planes held. The barriers use this stack's line-up, HSE06 edges for the channel, and dielectric-dependent PBE0 edges for the vibrating glass. The channel is two mirrored halves, whose backs are capped with hydrogen and face each other across a gap.", "check_against_measurements": {"summary": "Barriers for holes were compared with 18 photoemission values from three groups, mostly of simple oxides on GaN. A change of insulator within one group's values was 0.63 eV off, against 1.03 eV for predicting no change, but among the metal oxides alone it was hardly better than predicting no change. Barriers for electrons failed the same check (1.6 eV off, no better than no change), and oxynitrides, the interface's own dipole and the other properties are unchecked.", "properties": {"barrier for holes": {"bar": "missed, with an error in a change of 0.63 eV, where 0.5 was allowed and predicting no change gives 1.03", "least_change_taken_as_resolved": "0.65 eV"}}, "failed": {"barrier for electrons": "an error in a change of 1.63 eV, against a bar of 0.50 and 1.60 for predicting no change"}}, "known_limit": "Against 12 measured cases on GaN and SiC, ten of this method's conduction edges were within about 0.8 eV, as often high as low. MgO's was about 3 eV too low, and that of an oxide of Al and Ti 1.5 eV too high. So a change in the barrier for electrons between insulators was no better than predicting none.", "caveats": ["By our own rule, a cell is partly crystallised if its cations' strongest Bragg peak is over half a perfect crystal's. Glassy ones have 0.15 to 0.4 of it, and some lie between.", "The hybrid's gaps of these glasses can miss those of real films by about 2 eV either way. Silica's is 9.9 eV against a measured 8.9 (Afanas'ev and Stesmans, 2000), and MgO's barriers on GaN are 2.3 eV for holes and 0.1 for electrons, against a measured 1.2 and 2.8 (Supardan and colleagues, 2019)."], "quench_ps": 13.8, "partly_crystallised": false, "strongest_bragg_peak_of_the_cations": 0.428, "barriers_ev": {"electrons": -0.539, "holes": 2.328}, "r2scan_gap_at_one_k_point_ev": 2.338, "largest_force_left_ev_angstrom": 0.038, "structure_from_learned_potential": {"lattice_angstrom": [[9.228, 5.328, 0.0], [-9.228, 5.328, 0.0], [0.0, 0.0, 45.011]], "sites_fractional": [["Si", 0.9993, 0.5068, 0.6081], ["Si", 0.1731, 0.8409, 0.6073], ["Si", 0.0025, 0.0049, 0.6103], ["Si", 0.167, 0.3368, 0.6088], ["Si", 0.3288, 0.6667, 0.6097], ["Si", 0.3343, 0.1686, 0.6096], ["Si", 0.4986, 0.5036, 0.6086], ["Si", 0.6671, 0.8351, 0.6104], ["Si", 0.5066, 0.0066, 0.6109], ["Si", 0.663, 0.3347, 0.6075], ["Si", 0.8287, 0.668, 0.6087], ["Si", 0.8345, 0.1705, 0.6089], ["C", 0.1662, 0.6704, 0.5944], ["C", 0.3392, 0.006, 0.5948], ["C", 0.168, 0.1697, 0.5953], ["C", 0.3319, 0.5027, 0.5949], ["C", 0.4991, 0.8349, 0.5967], ["C", 0.4974, 0.3352, 0.5948], ["C", 0.6657, 0.6699, 0.5945], ["C", 0.8342, 0.002, 0.5958], ["C", 0.6688, 0.1708, 0.5946], ["C", 0.8313, 0.5021, 0.5946], ["C", 0.0002, 0.8359, 0.5961], ["C", 0.0008, 0.3388, 0.5953], ["Si", 0.1668, 0.6672, 0.5527], ["Si", 0.335, 0.0014, 0.5531], ["Si", 0.1669, 0.1671, 0.5533], ["Si", 0.3331, 0.5006, 0.553], ["Si", 0.4998, 0.8336, 0.5539], ["Si", 0.499, 0.3332, 0.5529], ["Si", 0.6664, 0.6675, 0.5529], ["Si", 0.8334, 0.9999, 0.5535], ["Si", 0.6668, 0.1669, 0.553], ["Si", 0.8328, 0.5002, 0.5527], ["Si", 0.9997, 0.834, 0.5534], ["Si", 1.0, 0.3342, 0.5531], ["C", 0.1667, 0.5, 0.539], ["C", 0.3333, 0.8333, 0.539], ["C", 0.1667, 1.0, 0.539], ["C", 0.3333, 0.3333, 0.539], ["C", 0.5, 0.6667, 0.539], ["C", 0.5, 0.1667, 0.539], ["C", 0.6667, 0.5, 0.539], ["C", 0.8333, 0.8333, 0.539], ["C", 0.6667, 1.0, 0.539], ["C", 0.8333, 0.3333, 0.539], ["C", 0.0, 0.6667, 0.539], ["C", 0.0, 0.1667, 0.539], ["Si", 0.1667, 0.5, 0.497], ["Si", 0.3333, 0.8333, 0.497], ["Si", 0.1667, 1.0, 0.497], ["Si", 0.3333, 0.3333, 0.497], ["Si", 0.5, 0.6667, 0.497], ["Si", 0.5, 0.1667, 0.497], ["Si", 0.6667, 0.5, 0.497], ["Si", 0.8333, 0.8333, 0.497], ["Si", 0.6667, 1.0, 0.497], ["Si", 0.8333, 0.3333, 0.497], ["Si", 0.0, 0.6667, 0.497], ["Si", 0.0, 0.1667, 0.497], ["C", 0.1667, 0.6667, 0.4829], ["C", 0.3333, 0.0, 0.4829], ["C", 0.1667, 0.1667, 0.4829], ["C", 0.3333, 0.5, 0.4829], ["C", 0.5, 0.8333, 0.4829], ["C", 0.5, 0.3333, 0.4829], ["C", 0.6667, 0.6667, 0.4829], ["C", 0.8333, 0.0, 0.4829], ["C", 0.6667, 0.1667, 0.4829], ["C", 0.8333, 0.5, 0.4829], ["C", 0.0, 0.8333, 0.4829], ["C", 0.0, 0.3333, 0.4829], ["Si", 0.1667, 0.6667, 0.441], ["Si", 0.3333, 0.0, 0.441], ["Si", 0.1667, 0.1667, 0.441], ["Si", 0.3333, 0.5, 0.441], ["Si", 0.5, 0.8333, 0.441], ["Si", 0.5, 0.3333, 0.441], ["Si", 0.6667, 0.6667, 0.441], ["Si", 0.8333, 0.0, 0.441], ["Si", 0.6667, 0.1667, 0.441], ["Si", 0.8333, 0.5, 0.441], ["Si", 0.0, 0.8333, 0.441], ["Si", 0.0, 0.3333, 0.441], ["C", 1.0, 0.5, 0.4272], ["C", 0.1667, 0.8333, 0.4272], ["C", 0.0, 0.0, 0.4272], ["C", 0.1667, 0.3333, 0.4272], ["C", 0.3333, 0.6667, 0.4272], ["C", 0.3333, 0.1667, 0.4272], ["C", 0.5, 0.5, 0.4272], ["C", 0.6667, 0.8333, 0.4272], ["C", 0.5, 1.0, 0.4272], ["C", 0.6667, 0.3333, 0.4272], ["C", 0.8333, 0.6667, 0.4272], ["C", 0.8333, 0.1667, 0.4272], ["Si", 1.0, 0.5, 0.3851], ["Si", 0.1667, 0.8333, 0.3851], ["Si", 0.0, 0.0, 0.3851], ["Si", 0.1667, 0.3333, 0.3851], ["Si", 0.3333, 0.6667, 0.3851], ["Si", 0.3333, 0.1667, 0.3851], ["Si", 0.5, 0.5, 0.3851], ["Si", 0.6667, 0.8333, 0.3851], ["Si", 0.5, 1.0, 0.3851], ["Si", 0.6667, 0.3333, 0.3851], ["Si", 0.8333, 0.6667, 0.3851], ["Si", 0.8333, 0.1667, 0.3851], ["C", 0.1667, 0.6667, 0.3711], ["C", 0.3333, 0.0, 0.3711], ["C", 0.1667, 0.1667, 0.3711], ["C", 0.3333, 0.5, 0.3711], ["C", 0.5, 0.8333, 0.3711], ["C", 0.5, 0.3333, 0.3711], ["C", 0.6667, 0.6667, 0.3711], ["C", 0.8333, 0.0, 0.3711], ["C", 0.6667, 0.1667, 0.3711], ["C", 0.8333, 0.5, 0.3711], ["C", 0.0, 0.8333, 0.3711], ["C", 0.0, 0.3333, 0.3711], ["H", 0.1667, 0.6667, 0.3473], ["H", 0.3333, 0.0, 0.3473], ["H", 0.1667, 0.1667, 0.3473], ["H", 0.3333, 0.5, 0.3473], ["H", 0.5, 0.8333, 0.3473], ["H", 0.5, 0.3333, 0.3473], ["H", 0.6667, 0.6667, 0.3473], ["H", 0.8333, 0.0, 0.3473], ["H", 0.6667, 0.1667, 0.3473], ["H", 0.8333, 0.5, 0.3473], ["H", 0.0, 0.8333, 0.3473], ["H", 0.0, 0.3333, 0.3473], ["Si", 0.999, 0.5029, 0.9998], ["Si", 0.1689, 0.8375, 0.9997], ["Si", 0.9973, 0.9985, 0.0014], ["Si", 0.1598, 0.3302, 0.9991], ["Si", 0.334, 0.6709, 0.9984], ["Si", 0.332, 0.1688, 0.0003], ["Si", 0.4984, 0.4974, 0.9998], ["Si", 0.6624, 0.8325, 0.001], ["Si", 0.4996, 0.9997, 0.0008], ["Si", 0.6668, 0.3327, 0.9988], ["Si", 0.8306, 0.6661, 0.0002], ["Si", 0.8328, 0.1682, 0.001], ["C", 0.1676, 0.6697, 0.0132], ["C", 0.334, 0.0029, 0.0141], ["C", 0.1642, 0.1659, 0.0142], ["C", 0.3307, 0.4996, 0.0121], ["C", 0.4985, 0.8337, 0.0147], ["C", 0.5002, 0.3326, 0.0136], ["C", 0.6639, 0.6657, 0.0142], ["C", 0.8315, 0.9996, 0.0142], ["C", 0.6659, 0.1676, 0.0139], ["C", 0.8303, 0.4998, 0.0136], ["C", 0.999, 0.8324, 0.0138], ["C", 0.9984, 0.3352, 0.0142], ["Si", 0.1672, 0.6674, 0.0555], ["Si", 0.3334, 0.0005, 0.056], ["Si", 0.1663, 0.1666, 0.056], ["Si", 0.3327, 0.5001, 0.0551], ["Si", 0.4995, 0.8331, 0.0562], ["Si", 0.5003, 0.3331, 0.0558], ["Si", 0.6659, 0.6662, 0.056], ["Si", 0.8331, 1.0, 0.0562], ["Si", 0.6665, 0.1672, 0.0559], ["Si", 0.8325, 0.4997, 0.0557], ["Si", 1.0, 0.8329, 0.056], ["Si", 0.0, 0.3339, 0.0559], ["C", 0.1667, 0.5, 0.0698], ["C", 0.3333, 0.8333, 0.0698], ["C", 0.1667, 1.0, 0.0698], ["C", 0.3333, 0.3333, 0.0698], ["C", 0.5, 0.6667, 0.0698], ["C", 0.5, 0.1667, 0.0698], ["C", 0.6667, 0.5, 0.0698], ["C", 0.8333, 0.8333, 0.0698], ["C", 0.6667, 1.0, 0.0698], ["C", 0.8333, 0.3333, 0.0698], ["C", 0.0, 0.6667, 0.0698], ["C", 0.0, 0.1667, 0.0698], ["Si", 0.1667, 0.5, 0.1119], ["Si", 0.3333, 0.8333, 0.1119], ["Si", 0.1667, 1.0, 0.1119], ["Si", 0.3333, 0.3333, 0.1119], ["Si", 0.5, 0.6667, 0.1119], ["Si", 0.5, 0.1667, 0.1119], ["Si", 0.6667, 0.5, 0.1119], ["Si", 0.8333, 0.8333, 0.1119], ["Si", 0.6667, 1.0, 0.1119], ["Si", 0.8333, 0.3333, 0.1119], ["Si", 0.0, 0.6667, 0.1119], ["Si", 0.0, 0.1667, 0.1119], ["C", 0.1667, 0.6667, 0.1259], ["C", 0.3333, 0.0, 0.1259], ["C", 0.1667, 0.1667, 0.1259], ["C", 0.3333, 0.5, 0.1259], ["C", 0.5, 0.8333, 0.1259], ["C", 0.5, 0.3333, 0.1259], ["C", 0.6667, 0.6667, 0.1259], ["C", 0.8333, 0.0, 0.1259], ["C", 0.6667, 0.1667, 0.1259], ["C", 0.8333, 0.5, 0.1259], ["C", 0.0, 0.8333, 0.1259], ["C", 0.0, 0.3333, 0.1259], ["Si", 0.1667, 0.6667, 0.1678], ["Si", 0.3333, 0.0, 0.1678], ["Si", 0.1667, 0.1667, 0.1678], ["Si", 0.3333, 0.5, 0.1678], ["Si", 0.5, 0.8333, 0.1678], ["Si", 0.5, 0.3333, 0.1678], ["Si", 0.6667, 0.6667, 0.1678], ["Si", 0.8333, 0.0, 0.1678], ["Si", 0.6667, 0.1667, 0.1678], ["Si", 0.8333, 0.5, 0.1678], ["Si", 0.0, 0.8333, 0.1678], ["Si", 0.0, 0.3333, 0.1678], ["C", 1.0, 0.5, 0.1817], ["C", 0.1667, 0.8333, 0.1817], ["C", 0.0, 0.0, 0.1817], ["C", 0.1667, 0.3333, 0.1817], ["C", 0.3333, 0.6667, 0.1817], ["C", 0.3333, 0.1667, 0.1817], ["C", 0.5, 0.5, 0.1817], ["C", 0.6667, 0.8333, 0.1817], ["C", 0.5, 1.0, 0.1817], ["C", 0.6667, 0.3333, 0.1817], ["C", 0.8333, 0.6667, 0.1817], ["C", 0.8333, 0.1667, 0.1817], ["Si", 1.0, 0.5, 0.2238], ["Si", 0.1667, 0.8333, 0.2238], ["Si", 0.0, 0.0, 0.2238], ["Si", 0.1667, 0.3333, 0.2238], ["Si", 0.3333, 0.6667, 0.2238], ["Si", 0.3333, 0.1667, 0.2238], ["Si", 0.5, 0.5, 0.2238], ["Si", 0.6667, 0.8333, 0.2238], ["Si", 0.5, 1.0, 0.2238], ["Si", 0.6667, 0.3333, 0.2238], ["Si", 0.8333, 0.6667, 0.2238], ["Si", 0.8333, 0.1667, 0.2238], ["C", 0.1667, 0.6667, 0.2378], ["C", 0.3333, 0.0, 0.2378], ["C", 0.1667, 0.1667, 0.2378], ["C", 0.3333, 0.5, 0.2378], ["C", 0.5, 0.8333, 0.2378], ["C", 0.5, 0.3333, 0.2378], ["C", 0.6667, 0.6667, 0.2378], ["C", 0.8333, 0.0, 0.2378], ["C", 0.6667, 0.1667, 0.2378], ["C", 0.8333, 0.5, 0.2378], ["C", 0.0, 0.8333, 0.2378], ["C", 0.0, 0.3333, 0.2378], ["H", 0.1667, 0.6667, 0.2615], ["H", 0.3333, 0.0, 0.2615], ["H", 0.1667, 0.1667, 0.2615], ["H", 0.3333, 0.5, 0.2615], ["H", 0.5, 0.8333, 0.2615], ["H", 0.5, 0.3333, 0.2615], ["H", 0.6667, 0.6667, 0.2615], ["H", 0.8333, 0.0, 0.2615], ["H", 0.6667, 0.1667, 0.2615], ["H", 0.8333, 0.5, 0.2615], ["H", 0.0, 0.8333, 0.2615], ["H", 0.0, 0.3333, 0.2615], ["O", 0.1718, 0.6593, 0.909], ["Ga", 0.1399, 0.3703, 0.7793], ["O", 0.6575, 0.2174, 0.6925], ["O", 0.5255, 0.0664, 0.8577], ["Ga", 0.8053, 0.8188, 0.9424], ["Ga", 0.5602, 0.5062, 0.7283], ["O", 0.8607, 0.5087, 0.7018], ["O", 0.6563, 0.5146, 0.8159], ["O", 0.2142, 0.0127, 0.7803], ["O", 0.0509, 0.7952, 0.688], ["O", 0.6773, 0.4482, 0.7504], ["Ga", 0.5912, 0.8434, 0.8217], ["O", 0.8746, 0.1124, 0.696], ["Ga", 0.1363, 0.6953, 0.6684], ["Ga", 0.7357, 0.3366, 0.7262], ["O", 0.4383, 0.6814, 0.8085], ["O", 0.6566, 0.3434, 0.6444], ["O", 0.0206, 0.3752, 0.9129], ["Zr", 0.0821, 0.2576, 0.8414], ["O", 0.3215, 0.1741, 0.9634], ["Ga", 0.0578, 0.8453, 0.7686], ["O", 0.7547, 0.1369, 0.9115], ["O", 0.4713, 0.8147, 0.9112], ["O", 0.3506, 0.6956, 0.9625], ["O", 0.1886, 0.8949, 0.8497], ["Ga", 0.041, 0.1776, 0.6722], ["O", 0.177, 0.9308, 0.9099], ["Ga", 0.6637, 0.5032, 0.9355], ["Ga", 0.8011, 0.543, 0.8711], ["Ga", 0.3373, 0.7223, 0.7817], ["Ga", 0.4714, 0.0069, 0.7221], ["O", 0.3366, 0.1589, 0.6464], ["O", 0.9142, 0.3519, 0.7394], ["O", 0.35, 0.5055, 0.9202], ["O", 0.956, 0.5514, 0.8472], ["O", 0.8284, 0.1657, 0.9646], ["O", 0.201, 0.4224, 0.8644], ["Ga", 0.4924, 0.2136, 0.6743], ["Ga", 0.0724, 0.546, 0.7328], ["Ga", 0.6921, 0.0817, 0.873], ["O", 0.1839, 0.6113, 0.6983], ["O", 0.9891, 0.9884, 0.9638], ["O", 0.8796, 0.9591, 0.9126], ["Ga", 0.7548, 0.8548, 0.7612], ["Ga", 0.3447, 0.337, 0.9337], ["Ga", 0.8398, 0.8957, 0.8737], ["O", 0.2504, 0.7981, 0.8057], ["O", 0.0226, 0.018, 0.6467], ["O", 0.8221, 0.6688, 0.9634], ["O", 0.4544, 0.2143, 0.7997], ["O", 0.1678, 0.3547, 0.7001], ["O", 0.1417, 0.1058, 0.6972], ["O", 0.8437, 0.1728, 0.6449], ["O", 0.0218, 0.3625, 0.8106], ["Ga", 0.2957, 0.2107, 0.7801], ["Ga", 0.4956, 0.6858, 0.9346], ["O", 0.7122, 0.6434, 0.7018], ["O", 0.2953, 0.6507, 0.6458], ["Ga", 0.6374, 0.1544, 0.9401], ["O", 0.0887, 0.218, 0.7536], ["O", 0.1835, 0.8625, 0.9634], ["O", 0.3583, 0.0397, 0.6964], ["O", 0.0225, 0.0478, 0.8599], ["Ga", 0.6747, 0.1171, 0.7789], ["Ga", 0.9268, 0.1809, 0.7334], ["O", 0.5031, 0.0, 0.9644], ["Ga", 0.8597, 0.3579, 0.8319], ["Ga", 0.9037, 0.7049, 0.7157], ["Ga", 0.2103, 0.5116, 0.8987], ["Ga", 0.1755, 0.0268, 0.8759], ["O", 0.5011, 0.4858, 0.9633], ["O", 0.6916, 0.3495, 0.8638], ["O", 0.5849, 0.6971, 0.7472], ["O", 0.3464, 0.1661, 0.859], ["O", 0.1971, 0.8544, 0.6436], ["O", 0.5479, 0.981, 0.8048], ["Ga", 0.2744, 0.2753, 0.7157], ["Ga", 0.1623, 0.024, 0.9426], ["O", 0.031, 0.6885, 0.745], ["Zr", 0.338, 0.8676, 0.928], ["O", 0.6686, 0.3283, 0.9614], ["O", 0.8647, 0.2094, 0.8528], ["O", 0.5755, 0.9331, 0.702], ["O", 0.467, 0.3467, 0.6993], ["Ga", 0.8137, 0.4948, 0.6629], ["O", 0.6839, 0.9094, 0.8588], ["O", 0.8181, 0.7215, 0.8593], ["O", 0.2183, 0.2886, 0.8063], ["O", 0.4523, 0.6102, 0.6942], ["O", 0.7525, 0.8442, 0.803], ["O", 0.4938, 0.5097, 0.6445], ["O", 0.2027, 0.5484, 0.7622], ["O", 0.1683, 0.1799, 0.9174], ["Ga", 0.0859, 0.7256, 0.8291], ["O", 0.992, 0.529, 0.6453], ["O", 0.6601, 0.8288, 0.9644], ["O", 0.4756, 0.0904, 0.9145], ["O", 0.9948, 0.5084, 0.9646], ["O", 0.6585, 0.6704, 0.9198], ["O", 0.7782, 0.0426, 0.7594], ["Ga", 0.6258, 0.662, 0.6674], ["O", 0.1397, 0.3068, 0.9633], ["Ga", 0.5104, 0.2271, 0.8829], ["Ga", 0.6285, 0.3783, 0.7896], ["Ga", 0.7845, 0.7004, 0.8171], ["Zr", 0.3803, 0.0243, 0.8247], ["O", 0.3985, 0.8288, 0.7457], ["Ga", 0.488, 0.7548, 0.7206], ["Zr", 0.9708, 0.1843, 0.9311], ["O", 0.3754, 0.3587, 0.7512], ["O", 0.6706, 0.8303, 0.647], ["O", 0.8058, 0.65, 0.6452], ["O", 0.9645, 0.7488, 0.8032], ["O", 0.5892, 0.1575, 0.7479], ["O", 0.8351, 0.5427, 0.9119], ["Ga", 0.2688, 0.5097, 0.6748], ["Ga", 0.6956, 0.0732, 0.6733], ["O", 0.1635, 0.3391, 0.6454], ["Ga", 0.1784, 0.9866, 0.6735], ["Ga", 0.9916, 0.5313, 0.9257], ["O", 0.5327, 0.0293, 0.6465], ["O", 0.9083, 0.8433, 0.7456], ["O", 0.7451, 0.296, 0.7983], ["O", 0.5102, 0.3598, 0.9123]]}, "structure_after_r2scan": {"lattice_angstrom": [[9.228, 5.328, 0.0], [-9.228, 5.328, 0.0], [0.0, 0.0, 45.011]], "sites_fractional": [["Si", 0.9995, 0.503, 0.6076], ["Si", 0.1731, 0.8369, 0.6072], ["Si", 0.003, 0.0018, 0.6101], ["Si", 0.1667, 0.3332, 0.6086], ["Si", 0.3292, 0.6634, 0.6095], ["Si", 0.3343, 0.1647, 0.6097], ["Si", 0.4982, 0.5002, 0.6084], ["Si", 0.668, 0.8324, 0.6105], ["Si", 0.5059, 0.0043, 0.6106], ["Si", 0.6639, 0.3318, 0.6074], ["Si", 0.8292, 0.6649, 0.6084], ["Si", 0.8342, 0.1669, 0.6087], ["C", 0.1668, 0.6674, 0.5943], ["C", 0.3384, 0.0026, 0.5946], ["C", 0.1684, 0.167, 0.5954], ["C", 0.3319, 0.4998, 0.5948], ["C", 0.4996, 0.8327, 0.5971], ["C", 0.4979, 0.3326, 0.595], ["C", 0.6659, 0.6673, 0.5946], ["C", 0.8343, 0.9991, 0.5957], ["C", 0.6685, 0.1679, 0.5944], ["C", 0.8316, 0.4995, 0.5945], ["C", 0.0006, 0.8329, 0.5962], ["C", 0.0007, 0.3355, 0.5952], ["Si", 0.1669, 0.6667, 0.5526], ["Si", 0.3349, 0.0009, 0.553], ["Si", 0.1672, 0.1667, 0.5533], ["Si", 0.333, 0.5, 0.553], ["Si", 0.4999, 0.8332, 0.5539], ["Si", 0.4989, 0.3326, 0.553], ["Si", 0.6665, 0.6671, 0.5529], ["Si", 0.8334, 0.9994, 0.5535], ["Si", 0.6667, 0.1665, 0.5529], ["Si", 0.8328, 0.4997, 0.5526], ["Si", 0.9997, 0.8334, 0.5534], ["Si", 1.0, 0.3337, 0.553], ["C", 0.1667, 0.5, 0.539], ["C", 0.3333, 0.8333, 0.539], ["C", 0.1667, 1.0, 0.539], ["C", 0.3333, 0.3333, 0.539], ["C", 0.5, 0.6667, 0.539], ["C", 0.5, 0.1667, 0.539], ["C", 0.6667, 0.5, 0.539], ["C", 0.8333, 0.8333, 0.539], ["C", 0.6667, 1.0, 0.539], ["C", 0.8333, 0.3333, 0.539], ["C", 0.0, 0.6667, 0.539], ["C", 0.0, 0.1667, 0.539], ["Si", 0.1667, 0.5, 0.497], ["Si", 0.3333, 0.8333, 0.497], ["Si", 0.1667, 1.0, 0.497], ["Si", 0.3333, 0.3333, 0.497], ["Si", 0.5, 0.6667, 0.497], ["Si", 0.5, 0.1667, 0.497], ["Si", 0.6667, 0.5, 0.497], ["Si", 0.8333, 0.8333, 0.497], ["Si", 0.6667, 1.0, 0.497], ["Si", 0.8333, 0.3333, 0.497], ["Si", 0.0, 0.6667, 0.497], ["Si", 0.0, 0.1667, 0.497], ["C", 0.1667, 0.6667, 0.4829], ["C", 0.3333, 0.0, 0.4829], ["C", 0.1667, 0.1667, 0.4829], ["C", 0.3333, 0.5, 0.4829], ["C", 0.5, 0.8333, 0.4829], ["C", 0.5, 0.3333, 0.4829], ["C", 0.6667, 0.6667, 0.4829], ["C", 0.8333, 0.0, 0.4829], ["C", 0.6667, 0.1667, 0.4829], ["C", 0.8333, 0.5, 0.4829], ["C", 0.0, 0.8333, 0.4829], ["C", 0.0, 0.3333, 0.4829], ["Si", 0.1667, 0.6667, 0.441], ["Si", 0.3333, 0.0, 0.441], ["Si", 0.1667, 0.1667, 0.441], ["Si", 0.3333, 0.5, 0.441], ["Si", 0.5, 0.8333, 0.441], ["Si", 0.5, 0.3333, 0.441], ["Si", 0.6667, 0.6667, 0.441], ["Si", 0.8333, 0.0, 0.441], ["Si", 0.6667, 0.1667, 0.441], ["Si", 0.8333, 0.5, 0.441], ["Si", 0.0, 0.8333, 0.441], ["Si", 0.0, 0.3333, 0.441], ["C", 1.0, 0.5, 0.4272], ["C", 0.1667, 0.8333, 0.4272], ["C", 0.0, 0.0, 0.4272], ["C", 0.1667, 0.3333, 0.4272], ["C", 0.3333, 0.6667, 0.4272], ["C", 0.3333, 0.1667, 0.4272], ["C", 0.5, 0.5, 0.4272], ["C", 0.6667, 0.8333, 0.4272], ["C", 0.5, 1.0, 0.4272], ["C", 0.6667, 0.3333, 0.4272], ["C", 0.8333, 0.6667, 0.4272], ["C", 0.8333, 0.1667, 0.4272], ["Si", 1.0, 0.5, 0.3851], ["Si", 0.1667, 0.8333, 0.3851], ["Si", 0.0, 0.0, 0.3851], ["Si", 0.1667, 0.3333, 0.3851], ["Si", 0.3333, 0.6667, 0.3851], ["Si", 0.3333, 0.1667, 0.3851], ["Si", 0.5, 0.5, 0.3851], ["Si", 0.6667, 0.8333, 0.3851], ["Si", 0.5, 1.0, 0.3851], ["Si", 0.6667, 0.3333, 0.3851], ["Si", 0.8333, 0.6667, 0.3851], ["Si", 0.8333, 0.1667, 0.3851], ["C", 0.1667, 0.6667, 0.3711], ["C", 0.3333, 0.0, 0.3711], ["C", 0.1667, 0.1667, 0.3711], ["C", 0.3333, 0.5, 0.3711], ["C", 0.5, 0.8333, 0.3711], ["C", 0.5, 0.3333, 0.3711], ["C", 0.6667, 0.6667, 0.3711], ["C", 0.8333, 0.0, 0.3711], ["C", 0.6667, 0.1667, 0.3711], ["C", 0.8333, 0.5, 0.3711], ["C", 0.0, 0.8333, 0.3711], ["C", 0.0, 0.3333, 0.3711], ["H", 0.1667, 0.6667, 0.3473], ["H", 0.3333, 0.0, 0.3473], ["H", 0.1667, 0.1667, 0.3473], ["H", 0.3333, 0.5, 0.3473], ["H", 0.5, 0.8333, 0.3473], ["H", 0.5, 0.3333, 0.3473], ["H", 0.6667, 0.6667, 0.3473], ["H", 0.8333, 0.0, 0.3473], ["H", 0.6667, 0.1667, 0.3473], ["H", 0.8333, 0.5, 0.3473], ["H", 0.0, 0.8333, 0.3473], ["H", 0.0, 0.3333, 0.3473], ["Si", 0.0, 0.5017, 0.9997], ["Si", 0.1694, 0.8356, 0.9997], ["Si", 0.9985, 0.9975, 0.0013], ["Si", 0.1603, 0.3289, 0.9992], ["Si", 0.3348, 0.6694, 0.9984], ["Si", 0.3325, 0.1672, 0.0004], ["Si", 0.499, 0.4962, 0.9999], ["Si", 0.6635, 0.831, 0.0008], ["Si", 0.5001, 0.9981, 0.0009], ["Si", 0.6675, 0.3312, 0.9987], ["Si", 0.8315, 0.6643, 0.0002], ["Si", 0.8331, 0.167, 0.0009], ["C", 0.1681, 0.6682, 0.0132], ["C", 0.3344, 0.0014, 0.0141], ["C", 0.165, 0.1649, 0.0142], ["C", 0.3312, 0.4983, 0.012], ["C", 0.4995, 0.8323, 0.0145], ["C", 0.5009, 0.3316, 0.0135], ["C", 0.6648, 0.6645, 0.014], ["C", 0.8323, 0.9987, 0.0139], ["C", 0.6663, 0.1662, 0.0138], ["C", 0.8314, 0.4984, 0.0135], ["C", 0.9996, 0.8312, 0.0136], ["C", 0.9987, 0.334, 0.0141], ["Si", 0.1673, 0.6671, 0.0554], ["Si", 0.3335, 0.0003, 0.0559], ["Si", 0.1663, 0.1663, 0.056], ["Si", 0.3327, 0.4998, 0.0551], ["Si", 0.4997, 0.8328, 0.0561], ["Si", 0.5004, 0.3328, 0.0557], ["Si", 0.666, 0.6659, 0.0559], ["Si", 0.8331, 0.9997, 0.0561], ["Si", 0.6666, 0.167, 0.0559], ["Si", 0.8325, 0.4994, 0.0556], ["Si", 0.0, 0.8326, 0.0559], ["Si", 1.0, 0.3337, 0.0558], ["C", 0.1667, 0.5, 0.0698], ["C", 0.3333, 0.8333, 0.0698], ["C", 0.1667, 1.0, 0.0698], ["C", 0.3333, 0.3333, 0.0698], ["C", 0.5, 0.6667, 0.0698], ["C", 0.5, 0.1667, 0.0698], ["C", 0.6667, 0.5, 0.0698], ["C", 0.8333, 0.8333, 0.0698], ["C", 0.6667, 1.0, 0.0698], ["C", 0.8333, 0.3333, 0.0698], ["C", 0.0, 0.6667, 0.0698], ["C", 0.0, 0.1667, 0.0698], ["Si", 0.1667, 0.5, 0.1119], ["Si", 0.3333, 0.8333, 0.1119], ["Si", 0.1667, 1.0, 0.1119], ["Si", 0.3333, 0.3333, 0.1119], ["Si", 0.5, 0.6667, 0.1119], ["Si", 0.5, 0.1667, 0.1119], ["Si", 0.6667, 0.5, 0.1119], ["Si", 0.8333, 0.8333, 0.1119], ["Si", 0.6667, 1.0, 0.1119], ["Si", 0.8333, 0.3333, 0.1119], ["Si", 0.0, 0.6667, 0.1119], ["Si", 0.0, 0.1667, 0.1119], ["C", 0.1667, 0.6667, 0.1259], ["C", 0.3333, 0.0, 0.1259], ["C", 0.1667, 0.1667, 0.1259], ["C", 0.3333, 0.5, 0.1259], ["C", 0.5, 0.8333, 0.1259], ["C", 0.5, 0.3333, 0.1259], ["C", 0.6667, 0.6667, 0.1259], ["C", 0.8333, 0.0, 0.1259], ["C", 0.6667, 0.1667, 0.1259], ["C", 0.8333, 0.5, 0.1259], ["C", 0.0, 0.8333, 0.1259], ["C", 0.0, 0.3333, 0.1259], ["Si", 0.1667, 0.6667, 0.1678], ["Si", 0.3333, 0.0, 0.1678], ["Si", 0.1667, 0.1667, 0.1678], ["Si", 0.3333, 0.5, 0.1678], ["Si", 0.5, 0.8333, 0.1678], ["Si", 0.5, 0.3333, 0.1678], ["Si", 0.6667, 0.6667, 0.1678], ["Si", 0.8333, 0.0, 0.1678], ["Si", 0.6667, 0.1667, 0.1678], ["Si", 0.8333, 0.5, 0.1678], ["Si", 0.0, 0.8333, 0.1678], ["Si", 0.0, 0.3333, 0.1678], ["C", 1.0, 0.5, 0.1817], ["C", 0.1667, 0.8333, 0.1817], ["C", 0.0, 0.0, 0.1817], ["C", 0.1667, 0.3333, 0.1817], ["C", 0.3333, 0.6667, 0.1817], ["C", 0.3333, 0.1667, 0.1817], ["C", 0.5, 0.5, 0.1817], ["C", 0.6667, 0.8333, 0.1817], ["C", 0.5, 1.0, 0.1817], ["C", 0.6667, 0.3333, 0.1817], ["C", 0.8333, 0.6667, 0.1817], ["C", 0.8333, 0.1667, 0.1817], ["Si", 1.0, 0.5, 0.2238], ["Si", 0.1667, 0.8333, 0.2238], ["Si", 0.0, 0.0, 0.2238], ["Si", 0.1667, 0.3333, 0.2238], ["Si", 0.3333, 0.6667, 0.2238], ["Si", 0.3333, 0.1667, 0.2238], ["Si", 0.5, 0.5, 0.2238], ["Si", 0.6667, 0.8333, 0.2238], ["Si", 0.5, 1.0, 0.2238], ["Si", 0.6667, 0.3333, 0.2238], ["Si", 0.8333, 0.6667, 0.2238], ["Si", 0.8333, 0.1667, 0.2238], ["C", 0.1667, 0.6667, 0.2378], ["C", 0.3333, 0.0, 0.2378], ["C", 0.1667, 0.1667, 0.2378], ["C", 0.3333, 0.5, 0.2378], ["C", 0.5, 0.8333, 0.2378], ["C", 0.5, 0.3333, 0.2378], ["C", 0.6667, 0.6667, 0.2378], ["C", 0.8333, 0.0, 0.2378], ["C", 0.6667, 0.1667, 0.2378], ["C", 0.8333, 0.5, 0.2378], ["C", 0.0, 0.8333, 0.2378], ["C", 0.0, 0.3333, 0.2378], ["H", 0.1667, 0.6667, 0.2615], ["H", 0.3333, 0.0, 0.2615], ["H", 0.1667, 0.1667, 0.2615], ["H", 0.3333, 0.5, 0.2615], ["H", 0.5, 0.8333, 0.2615], ["H", 0.5, 0.3333, 0.2615], ["H", 0.6667, 0.6667, 0.2615], ["H", 0.8333, 0.0, 0.2615], ["H", 0.6667, 0.1667, 0.2615], ["H", 0.8333, 0.5, 0.2615], ["H", 0.0, 0.8333, 0.2615], ["H", 0.0, 0.3333, 0.2615], ["O", 0.1762, 0.6529, 0.9083], ["Ga", 0.1552, 0.3516, 0.779], ["O", 0.6625, 0.1974, 0.6925], ["O", 0.532, 0.0394, 0.8566], ["Ga", 0.8076, 0.8129, 0.9424], ["Ga", 0.5709, 0.4892, 0.7275], ["O", 0.8604, 0.4912, 0.7013], ["O", 0.6778, 0.4967, 0.8165], ["O", 0.2272, 0.9946, 0.7781], ["O", 0.0584, 0.7774, 0.6884], ["O", 0.6854, 0.4304, 0.7504], ["Ga", 0.5996, 0.825, 0.8219], ["O", 0.8845, 0.0995, 0.6953], ["Ga", 0.1459, 0.6809, 0.6675], ["Ga", 0.743, 0.3196, 0.7254], ["O", 0.447, 0.6629, 0.8084], ["O", 0.6603, 0.3375, 0.6445], ["O", 0.0235, 0.3682, 0.9128], ["Zr", 0.0963, 0.2402, 0.8419], ["O", 0.323, 0.171, 0.9634], ["Ga", 0.0695, 0.8258, 0.7681], ["O", 0.7611, 0.1241, 0.9115], ["O", 0.4778, 0.8103, 0.9115], ["O", 0.3522, 0.6925, 0.9623], ["O", 0.1998, 0.8748, 0.8497], ["Ga", 0.0539, 0.167, 0.6724], ["O", 0.186, 0.9263, 0.9101], ["Ga", 0.6679, 0.4972, 0.9354], ["Ga", 0.8042, 0.5222, 0.8703], ["Ga", 0.348, 0.7054, 0.7813], ["Ga", 0.4807, 0.9923, 0.7217], ["O", 0.3387, 0.1506, 0.6465], ["O", 0.9218, 0.3349, 0.7383], ["O", 0.3522, 0.5005, 0.92], ["O", 0.9612, 0.5306, 0.8466], ["O", 0.8277, 0.1641, 0.9643], ["O", 0.2052, 0.4102, 0.8643], ["Ga", 0.501, 0.1903, 0.672], ["Ga", 0.083, 0.5269, 0.7328], ["Ga", 0.7003, 0.0674, 0.8731], ["O", 0.1853, 0.5892, 0.6976], ["O", 0.9915, 0.9872, 0.9636], ["O", 0.8876, 0.9495, 0.9122], ["Ga", 0.7638, 0.8354, 0.7611], ["Ga", 0.3457, 0.333, 0.9346], ["Ga", 0.8469, 0.8784, 0.8739], ["O", 0.2598, 0.7789, 0.8053], ["O", 0.0237, 0.0109, 0.6464], ["O", 0.8236, 0.6643, 0.9633], ["O", 0.4663, 0.1961, 0.7996], ["O", 0.1846, 0.3395, 0.6997], ["O", 0.1491, 0.0881, 0.6974], ["O", 0.8414, 0.1671, 0.6446], ["O", 0.0364, 0.3431, 0.8103], ["Ga", 0.3079, 0.1912, 0.7797], ["Ga", 0.4988, 0.6785, 0.9349], ["O", 0.7198, 0.6313, 0.7012], ["O", 0.296, 0.6427, 0.6459], ["Ga", 0.6474, 0.1488, 0.9406], ["O", 0.0934, 0.1983, 0.7538], ["O", 0.1845, 0.8587, 0.9633], ["O", 0.3647, 0.0231, 0.6963], ["O", 0.0301, 0.0271, 0.8591], ["Ga", 0.6846, 0.0977, 0.7783], ["Ga", 0.9351, 0.1638, 0.733], ["O", 0.5051, 0.9976, 0.9644], ["Ga", 0.8794, 0.3412, 0.8305], ["Ga", 0.9106, 0.686, 0.7158], ["Ga", 0.2116, 0.5024, 0.8982], ["Ga", 0.1822, 0.0053, 0.8744], ["O", 0.5024, 0.4852, 0.9631], ["O", 0.6901, 0.3286, 0.8656], ["O", 0.5932, 0.679, 0.7471], ["O", 0.3539, 0.1495, 0.8589], ["O", 0.1995, 0.8449, 0.6435], ["O", 0.5563, 0.9592, 0.8034], ["Ga", 0.2906, 0.2581, 0.7142], ["Ga", 0.1653, 0.0189, 0.9425], ["O", 0.0384, 0.6666, 0.7451], ["Zr", 0.3439, 0.8612, 0.9286], ["O", 0.6705, 0.3257, 0.9612], ["O", 0.8766, 0.1931, 0.8529], ["O", 0.5823, 0.917, 0.7011], ["O", 0.4812, 0.3307, 0.6986], ["Ga", 0.8171, 0.4902, 0.6625], ["O", 0.694, 0.8943, 0.8585], ["O", 0.8275, 0.7052, 0.8592], ["O", 0.2298, 0.2674, 0.8063], ["O", 0.4601, 0.5983, 0.6939], ["O", 0.7592, 0.8233, 0.8027], ["O", 0.493, 0.5067, 0.6443], ["O", 0.2135, 0.5298, 0.7621], ["O", 0.17, 0.176, 0.9179], ["Ga", 0.0964, 0.706, 0.829], ["O", 0.9928, 0.524, 0.6448], ["O", 0.6625, 0.8248, 0.964], ["O", 0.4868, 0.0853, 0.9143], ["O", 0.9986, 0.5073, 0.9644], ["O", 0.6622, 0.6644, 0.9194], ["O", 0.786, 0.022, 0.7584], ["Ga", 0.6341, 0.6555, 0.6668], ["O", 0.1406, 0.3048, 0.9634], ["Ga", 0.5118, 0.2214, 0.8846], ["Ga", 0.6407, 0.3594, 0.7896], ["Ga", 0.798, 0.6851, 0.8172], ["Zr", 0.3936, 0.0056, 0.8249], ["O", 0.4076, 0.8122, 0.7453], ["Ga", 0.4993, 0.7408, 0.7206], ["Zr", 0.9746, 0.1772, 0.9313], ["O", 0.3831, 0.338, 0.7506], ["O", 0.6733, 0.8267, 0.6472], ["O", 0.8048, 0.6438, 0.6451], ["O", 0.9786, 0.7364, 0.8034], ["O", 0.5997, 0.1404, 0.7477], ["O", 0.8379, 0.5323, 0.9114], ["Ga", 0.2786, 0.4971, 0.6741], ["Ga", 0.7029, 0.0577, 0.6728], ["O", 0.1649, 0.3327, 0.6453], ["Ga", 0.1858, 0.9695, 0.674], ["Ga", 0.9966, 0.5257, 0.9256], ["O", 0.5313, 0.0292, 0.6466], ["O", 0.9164, 0.822, 0.7459], ["O", 0.757, 0.2761, 0.7981], ["O", 0.5098, 0.354, 0.9128]]}, "definitions": "The barrier for holes is the channel's valence edge less the insulator's, and that for electrons is the insulator's conduction edge less the channel's. By our own rule, the glass's valence edge passes over one filled level for every 20 anions, which in oxides usually puts it 0.2 to 0.7 eV under the highest, and with nitrogen can put it further. Its conduction edge passes over up to as many empty levels that are spread over fewer than ten atoms.", "run_times": ["r²SCAN and HSE06 on the channel's crystal (8 atoms): 8 s on 16 vCPUs (Intel Xeon).", "melt, quench and vibrations of the glass with PET-MAD, 6 runs (120 atoms): 2,066 to 2,532 s each on 4 vCPUs (AMD EPYC).", "r²SCAN relaxation of the glass in the DFT code, 6 runs (120 atoms): 149 to 357 s each on 16 vCPUs (AMD EPYC, Intel Xeon).", "levels of the glass in the DFT code, once with HSE06 and twice with dielectric-dependent PBE0, 6 runs (120 atoms): 392 to 522 s each on 16 vCPUs (AMD EPYC).", "melt and quench of the insulator on the channel with PET-MAD, 10 runs (292 atoms): 1,098 to 2,072 s each on 16 vCPUs (AMD EPYC).", "r²SCAN relaxation of the stack in the DFT code, 10 runs (388 atoms): 188 to 617 s each on 16 vCPUs (AMD EPYC, Intel Xeon)."]}